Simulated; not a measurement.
{"formula": "Rb2Dy4Cu4S9", "space_group": "C2/m", "property": "refractive index and optical absorption", "method": {"name": "r²SCAN by independent particles, moved to HSE06's gap, without excitons, local fields, phonons or spin–orbit coupling", "program": "our DFT code", "known_error": "We have no test with 4f electrons held in the core, and in our tests on 54 other crystals with direct gaps over 1.2 eV, it missed the refractive index measured below the gap by 3% on average."}, "notes": ["The 4f electrons of Dy are held in the core, so every transition from or to them is missing, and the real crystal can absorb light below these onsets.", "The onsets share the error of HSE06's gap. In our tests on 80 compounds of Cu or Ag, HSE06 missed the measured gap by 0.35 eV on average, and was usually too narrow.", "Coordinates of k are in the reciprocal axes of the conventional cell.", "The remaining notes are on the crystal's structure and ground state.", "Dy is calculated as trivalent, with its 4f electrons held in the core, so their moment and levels are left out. Its PAW file is pslibrary's, regenerated with an added f projector that was set by agreement with VASP.", "r²SCAN puts Cu's and Ag's filled d levels too high, so such a compound's gap is typically 0.6 to 1.1 eV too narrow, and can close."], "caution": "Some of these results are doubtful; see the notes after them.", "values": {"refractive_index_at_long_wavelengths": 2.47, "electronic_permittivity": 6.1, "refractive_index_at_589_nm": 2.66, "refractive_index_at_589_nm_by_polarisation": {"at 17° from a": 2.59, "along b": 2.64, "at 36° from c": 2.75}, "birefringence_at_long_wavelengths": 0.112, "birefringence_at_589_nm": 0.159, "abbe_number": null, "onset_of_direct_absorption_at_1_per_μm_eV": 2.9, "onset_above_band_gap_eV": 1.07, "onset_of_direct_absorption_at_10_per_μm_eV": 3.35, "direct_absorption_at_589_nm_per_μm": 0.3, "efficiency_of_an_ideal_solar_cell_0.5_μm_thick_by_direct_absorption_percent": 8.5}, "structure": {"cell": {"a": 13.833, "b": 3.946, "c": 15.941, "beta": 109.14}, "sites": [["Rb", "4i", 0.0278, 0, 0.7698], ["Dy", "4i", 0.2325, 0, 0.6039], ["Dy", "4i", 0.3457, 0, 0.9459], ["Cu", "4i", 0.2488, 0, 0.2292], ["Cu", "4i", 0.4314, 0, 0.5394], ["S", "2a", 0, 0, 0], ["S", "4i", 0.1389, 0, 0.426], ["S", "4i", 0.2964, 0, 0.1008], ["S", "4i", 0.3421, 0, 0.7771], ["S", "4i", 0.3917, 0, 0.3757]], "relaxed_in": "r²SCAN", "starting_structure": "a calculated one from the Open Quantum Materials Database"}, "ground_state": {"method": "r²SCAN", "program": "our DFT code", "energy_above_hull_meV_per_atom": 0, "magnetic_order_without_4f_moments": "none"}, "notes_on_the_results": {"notes": ["Every transition is moved up by 0.78 eV, which makes the least direct gap 2.01 eV, as in HSE06. The band gap in HSE06 is 1.83 eV, and without phonons nothing is absorbed between the two.", "The transition across r²SCAN's least direct gap, at the zone-boundary point k = (1, 0, 0), is forbidden or nearly so: its Kane energy 2|p|²/m is under 0.01 eV. The first transition at that point whose mean Kane energy is 1 eV or more lies 1.44 eV higher.", "Direct absorption that is under 1 per μm, but can still matter in a thick piece, begins at the least direct gap of 2.01 eV.", "Some polarisation reaches 1 per μm at 2.78 eV, and at 3.03 eV all of them do, a spread of 0.25 eV. The first polarisation lies at 5° from a and the last along b, 90° apart.", "Up to 9 eV, the mean ε₂, smoothed by 0.1 eV, has peaks of 6.8 at 4.4 eV and 6.5 at 8.5 eV.", "Light of 589 nm lies above the direct gap, so the index there is the real part of a complex one, which we haven't tested and which can change fast with the wavelength. The mean index rises by 0.1611 from 656 to 486 nm, for an Abbe number of 10.3, which doesn't count, since the crystal absorbs at or near those wavelengths.", "Sunlight (AM1.5G) offers 18.7 mA/cm² above the band gap of 1.83 eV, of which a film 500 nm thick on a mirror, with no reflection at its front, absorbs 6.1 by direct transitions. With only the radiative loss of a perfect absorber with that gap, a film's efficiency would be 8.5%."]}, "run_times": {"this_property": ["Our DFT code, HSE06 single point with band energies (19 atoms, 48 k-points, bands at 3 k-points): 2.5 h on 32 vCPUs (Intel Xeon).", "Our DFT code, r²SCAN single point with independent-particle optics (19 atoms, 48 k-points, 194 bands, k·p interpolation between the k-points): 2.6 min on 4 vCPUs (Intel Xeon).", "Our DFT code, r²SCAN single point with independent-particle optics (19 atoms, 48 k-points, 1 k-point for the optics, 48 empty bands): 57 s on 4 vCPUs (Intel Xeon).", "Together these used 81 vCPU-hours."]}}